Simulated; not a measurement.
{"formula": "Ge2O3(SO4)", "space_group": "Pmn2_1", "property": "orbital make-up of the electronic states", "method": {"name": "r²SCAN+rVV10, with Löwdin's projections of the states", "program": "our DFT code", "known_error": "In our tests on 61 crystals, our DFT code and VASP agreed within 0.05 eV on a centre and 1 point on a share nine times in ten, but another choice of orbitals often changes a share by 10 to 60% of itself, and typically moves a centre by 0.1 eV, or by 0.3 for an early metal's d and 0.7 for a metal's p."}, "notes": ["Our DFT code projects the states on free atoms' orbitals, made orthogonal by Löwdin's method, and our own script averages over energy, so counts and shares are approximate.", "A shell's centre is the mean energy of the middle 80% of its filled states, over all its element's atoms, and its marks are the means around their 10% and 90% points. Its count includes its share of the bonds, so a formally empty shell has one too.", "What a shell has below the lowest energy that is counted, as in the 2s bands of N, O and F, is left out, so its count can be short.", "Energies are from the valence-band top, and states are counted down to −12 eV, or −17 for Ge 4s. A shell may have gaps between its marks, so its centre is a mean and needn't be a level. Weight in a distant band can pull a mark far out, and the centre too.", "The shares of the highest filled and the lowest empty state are means over any states that are degenerate with them. Those within 0.3 eV can differ, since a flatter band nearby can outweigh that state.", "The rest of the states lies in shells that aren't named, such as most elements' outer s, or in no orbital, as between the atoms.", "The remaining notes are on the crystal's structure and ground state.", "The gap in r²SCAN+rVV10 is typically 20 to 30% too narrow, by our tests."], "caution": "The crystal's structure or ground state is in some doubt; see the notes after the results.", "values": {"filled_shells": {"Ge 4s": {"electrons_per_atom": 0.5, "centre_eV": -8.01, "lower_mark_eV": -9.7, "upper_mark_eV": -4.8}, "Ge 4p": {"electrons_per_atom": 1.0, "centre_eV": -4.58, "lower_mark_eV": -7.8, "upper_mark_eV": -1.9}, "S 3p": {"electrons_per_atom": 1.3, "centre_eV": -5.84, "lower_mark_eV": -8.8, "upper_mark_eV": -2.5}, "O 2p": {"electrons_per_atom": 4.9, "centre_eV": -2.52, "lower_mark_eV": -6.7, "upper_mark_eV": -0.3}}, "shares_within_0.3_eV_of_the_valence_band_top_percent": {"O 2p": 97, "the rest": 2}, "shares_within_0.3_eV_of_the_conduction_band_bottom_percent": {"Ge 4s": 53, "O 2p": 19, "Ge 4p": 3, "the rest": 24}, "shares_of_the_highest_filled_state_percent": {"O 2p": 97, "S 3p": 1, "the rest": 2}, "shares_of_the_lowest_empty_state_percent": {"Ge 4s": 55, "O 2p": 18, "Ge 4p": 2, "the rest": 25}}, "structure": {"cell": {"a": 9.818, "b": 5.628, "c": 5.082}, "sites": [["Ge", "4b", 0.1564, 0.0608, 0], ["S", "2a", 0, 0.3915, 0.3102], ["O", "2a", 0, 0.193, 0.4874], ["O", "2a", 0, 0.6265, 0.4088], ["O", "2a", 0, 0.9258, 0.9419], ["O", "4b", 0.1246, 0.36, 0.1179], ["O", "4b", 0.2436, 0.8901, 0.2272]], "relaxed_in": "r²SCAN+rVV10", "starting_structure": "a calculated one from the Open Quantum Materials Database"}, "ground_state": {"method": "r²SCAN+rVV10", "program": "our DFT code", "energy_above_hull_meV_per_atom": 106, "magnetic_order": "none"}, "notes_on_the_results": {"notes": ["The remaining notes are on the crystal's structure and ground state.", "The crystal's relaxation moved far from the starting structure."]}, "run_times": {"this_property": ["Our DFT code, r²SCAN+rVV10 single point with density of states (20 atoms, 75 k-points, 660-point k-mesh for the density of states): 49 s on 16 vCPUs (AMD EPYC)."]}}